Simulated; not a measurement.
{"formula": "TiNb2Si6", "space_group": "C222", "property": "optical response and colour of a metal", "method": {"name": "r²SCAN", "program": "dft", "known_error": "In our tests on 21 metals, its reflectance near 633 nm missed the measured one by 4 percentage points in the median, but by 19 to 28 in copper, TiN and AuAl₂, and in an earlier test by 38 in VN."}, "notes": ["The spectrum is that of independent particles, without local fields or spin–orbit coupling. The free electrons' damping isn't calculated, but taken as 0.1 eV. The transitions between bands are smeared by 0.1 eV, and their lifetimes, which would smooth peaks and dips, are left out.", "A reflectance is a flat surface's at normal incidence, and the colour is that of its mirror reflection in daylight. They and ε are means over polarisations. The film is free-standing and has that mean ε, and the sunlight is AM1.5G. The sphere is far smaller than the wavelength, and a value for a range is a mean over photon energy.", "The lowest plasmon is taken as the first energy at which ε₁ rises through zero with an ε₂ under 2, or under 5 if that zero is sharp. The strongest peak of energy loss can lie far higher. Over 8 eV ε₁ often grazes zero, so the plasmon can be many eV wide, and another zero could have counted. Its energy hasn't been tested against measurement."], "structure": {"cell": {"a": 4.758, "b": 8.277, "c": 6.57}, "sites": [["Ti", "2a", 0, 0, 0], ["Nb", "4k", 0.25, 0.25, 0.6669], ["Si", "4g", 0, 0.3447, 0], ["Si", "8l", 0.2438, 0.42, 0.3313]], "relaxed_in": "r²SCAN", "starting_structure": "a calculated one from the Alexandria database"}, "values": {"unscreened_plasma_energy_of_free_electrons_eV": 3.82, "least_unscreened_plasma_energy_over_polarisations_eV": 3.46, "polarisation_of_plasmon_and_onset": "along c", "lowest_plasmon_eV": 20.3, "interband_onset_eV": null, "reflectance_percent": {"450 nm": 50, "550 nm": 51, "633 nm": 47, "650 nm": 46}, "permittivity_at_633_nm": {"ε1": 17, "ε2": 17}, "interband_ε2": {"0.5 eV": 39, "0.75 eV": 22, "1 eV": 18, "1.25 eV": 17, "1.5 eV": 16, "2 eV": 17, "3 eV": 19, "5 eV": 20}, "colour_CIELAB": {"L*": 76, "a*": -3, "b*": 1, "C*": 3}, "sunlight_absorbed_by_an_opaque_piece_percent": 50, "daylight_through_a_10_nm_film_percent": 18, "width_of_hyperbolic_range_eV": 0.0, "absorption_of_a_small_sphere_in_water_um2_per_um3": {"400 to 700 nm": 8.1, "700 to 1350 nm": 4.8}, "mean_interband_ε2_from_800_to_2500_nm": 20}, "ground_state": {"method": "r²SCAN", "program": "dft", "energy_above_hull_meV_per_atom": 0, "magnetic_order": "none"}, "notes_on_the_results": {"notes": ["The free electrons' plasma energy is 3.82 eV (3.5 along a, 3.8 along b and 4.2 along c). The plasmon is given for light polarised along c, where the crystal conducts best. That polarisation's ε₁ first rises through zero at 0.81 eV, but with an ε₂ of 25 that is too damped to count as a plasmon. The lowest zero that is sharp, or has little loss, is the plasmon at 20.30 eV.", "Up to 8 eV, the mean ε₂ of the transitions between bands has a local peak of 24 at 2.4 eV. For light polarised along c, the ε₂ of the transitions between bands is already over 1 at 0.3 eV, the lowest energy that is looked at, so no onset is given. A clear window, in which it stays under 1 just above the plasmon, is looked for only where the plasmon lies under 5 eV.", "At 633 nm, depending on the polarisation, it reflects 48% along a, 46% along b and 46% along c, a contrast of 2 points.", "The absorption of a small sphere of it in water has no strong, clear peak between 0.5 and 5 eV, but rises to 25 μm² per μm³ by 5 eV. The sphere's plasmon needs ε₁ near −3.5 and a small ε₂.", "From 4.55 eV to 5.31 eV, ε₁ is negative for one polarisation and positive for another, and that is the widest of several such stretches. But to count as hyperbolic it has to be larger in size than ε₂ in both, and no such range is 0.05 eV wide. Within that stretch it comes nearest at 5.04 eV, where ε is 4.9 + 21i along a, 2.8 + 19i along b and −3.2 + 20i along c."]}, "run_times": {"this_property": ["r²SCAN single point with independent-particle optics (9 atoms, 480 k-points, 56 empty bands, k·p interpolation between the k-points): 39 min on 4 vCPUs (AMD EPYC)."]}}